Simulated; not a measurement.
{"subject": "A step of wet etching: the Si–N bond of Si(OH)₃–NHSiH₃, attacked in water by HF₂⁻, with no further water molecules", "context": "The cluster is a free molecule that stands for one site of silicon nitride, with no lattice to hold it. The etchant is met in buffered and dilute HF. Clusters and etchants are crossed systematically, so this needn't be a workable etch, and one step's rate isn't a film's etch rate.", "cluster_smiles": "O[Si:1](O)(O)[NH:2][SiH3]", "etchant_smiles": "[F-:3].F", "numbered_atoms": "1 is the centre, 2 leaves it, and 3 or an atom like it attacks. Protons on N, O, S and halogens are free to move, so the names are of the starting forms.", "total_charge": -1, "method": {"search": "A learned potential (OrbMol-v2), with a correction for the solvent that we fitted to DFT, searched at random for the complexes, intermediates and saddles, with protons passing directly or by way of the other molecules. It kept only paths on which the named etchant breaks the named bond, though a water may bind the centre too, and which leave the cluster's other bonds whole. So an attack by another of the molecules, on another bond or on a capping group may be faster. Most of that search ran on a quicker network that we taught to copy the potential, which then refined the lowest. All structures are closed shells, so no path by way of radicals, or of the solid's own electrons and holes, was searched.", "structures_and_vibrations": "B3LYP-D4 in PySCF, in a C-PCM continuum of water with SMD's radii (but at least 2 Å for metals), then converged the lowest candidates, followed each saddle downhill to both its ends by relaxations in short steps, and gave the vibrations, by differences of its forces. Its basis is def2-SVP on H to F, and def2-TZVP on heavier atoms without the main groups' f functions, with diffuse functions on N, chalcogens and halogens. Every structure, vibration and energy here is from DFT or beyond. ", "energies": "Final energies are single points by PySCF, in the def2-TZVPD basis with density fitting, in SMD's continuum of water at 25 °C, with SMD18's radii for Br and I and at least 2 Å for each metal. Elements past Kr have def2's scalar-relativistic core potentials, and there is no other relativity, no spin–orbit coupling and no counterpoise correction. The second continuum is C-PCM, with 1.2 times the van der Waals radii (1.32 Å for H, and at least 2.4 Å for metals) and no surface tensions. The values in a vacuum are on the same structures. There most ions with two or more negative charges don't bind their last electrons, which only the basis holds in. CCSD(T) is a composite estimate of its basis limit in a vacuum, with ωB97M-V's solvation energy added: Hartree–Fock in quadruple zeta, MP2's correlation extrapolated from triple and quadruple zeta (both by PySCF), and Psi4's DLPNO-CCSD(T) less its local MP2 in triple zeta, with its normal cut-offs, but for a tight one on pairs and looser ones on triples. The bases are jun-cc-pV(n+d)Z for H, B to F and Al to Cl, cc-pwCVnZ for the d block, and aug-cc-pwCVnZ less its highest diffuse shell for the heavier p block, with core potentials from Cu on. The d block's outer cores and the heavier p block's d shells are correlated, and other cores are frozen. On 14 small reactions of ours, the local approximation was 0.014 eV (0.6% of their mean size) from canonical CCSD(T) on average, and at most 0.04 eV (3%), and bound every complex a little too weakly.", "charges_and_bond_orders": "Charges, Wiberg's bond orders (both in intrinsic atomic orbitals) and frontier levels are ωB97M-V's in SMD. Atoms are numbered by their lines in that point's own structure, and angles are in degrees.", "free_energies": "A free energy adds to each method's energy the zero-point and thermal terms of a rigid rotor and harmonic oscillator, with Grimme's free-rotor entropy for soft modes, at 1 mol/L. Each state is the lowest arrangement that was found for it, with no symmetry number or entropy of conformers, so values are for one bond. Changes of conformer and of hydrogen bonds, the moves of protons away from an intermediate's centre or within the reactants' and products' complexes, and a metal's uptake of water are all taken to be fast.", "barriers_and_rates": "The barrier is the largest rise in free energy along the path, from the separate reactants, their complex, or any intermediate that is reached before that rise's top. B3LYP-D4, with estimated thermal terms, judges which minima off the path are so reached. But where such a minimum seemed deep enough to raise the barrier, and its way in lay within about 30 kJ/mol of that top, ωB97M-V at 25 °C settles it for all methods. Every method's barrier is along the path that is lowest by ωB97M-V, which needn't be its own lowest. Rates are Eyring's, with no tunnelling or recrossing. The continuum is that of pure water at 25 °C at every temperature, which is a rough stand-in for a hot or concentrated bath, and its own entropy is counted in the energy. Bringing molecules together costs a gas's entropy here, so a barrier from the separate reactants probably grows too fast with temperature, by roughly 15 kJ/mol in 100 K, and these rates give no reliable activation energy."}, "known_errors": "These calculations missed their check against measurements, in every method. On 31 measured rates of molecules in water, ωB97M-V's barriers are 13 kJ/mol (17%) off on average, which is over a hundredfold in rate. It orders 49 of 53 clearly different pairs of molecules' rates rightly, but its differences are about as far off as the measured ones are large. Against 19 etch rates of Si, Ge and their compounds, each taken as one site's barrier, it's 27 kJ/mol (30%) off, and orders only 16 of 21 clear pairs rightly, so it doesn't predict selectivities. Its 22 activation energies are 30 kJ/mol (51%) too low on average. No molecule tested an oxidation, fluoride's attack on Si, or any bond of Si or Ge but Si–O, and nothing tested HfO₂, ZrO₂, a low-k film or any III–V compound but AlN. For Si–N bonds, ωB97M-V's barriers are 38 kJ/mol (40%) too low on average against six etch rates of silicon nitride, and they wrongly make it faster than silica in dilute HF. The continuum alone hydrates a small ion too weakly, so with few waters the separate reactants lie too high, by tens of kJ/mol where there are none, and the levels above them are too low. The barrier can still be much higher, with so little water to carry a proton or hydrate the group that leaves. In our own tests, three new searches in place of the one, with an earlier and less thorough way of following them up, moved 102 barriers by 4 kJ/mol (6%) on average, 13 of them by over 10, and by at most 26. Converging and vibrating the structures again in a triple-zeta basis on every atom moved 21 smaller cases' barriers by 1.2 kJ/mol (1.4%) on average, and by at most 4. The forces leave out the grid's response. Adding it, on a finer grid, moved 34 structures' free energies by 0.3 kJ/mol on average (0.4% of a typical barrier), and by at most 3.", "separate_reactants": {"about": "The zero of every level is the cluster alone at 1 mol/L, and the etchant together with its waters at 1 mol/L, each in the continuum.", "cluster": {"centre": "Si2", "centre's_charge": 1.91, "centre's_neighbours": [{"atoms": "Si2–N5", "group": "NH(Si), which leaves", "length_ang": 1.702, "bond_order": 0.78, "charge": -1.22, "hydrogen_bonds_accepted": 0}, {"atoms": "Si2–O1", "group": "OH", "length_ang": 1.643, "bond_order": 0.74, "charge": -0.91, "hydrogen_bonds_accepted": 0, "angle_from_the_leaving_atom": 114}, {"atoms": "Si2–O3", "group": "OH", "length_ang": 1.643, "bond_order": 0.74, "charge": -0.91, "hydrogen_bonds_accepted": 0, "angle_from_the_leaving_atom": 103}, {"atoms": "Si2–O4", "group": "OH", "length_ang": 1.643, "bond_order": 0.74, "charge": -0.91, "hydrogen_bonds_accepted": 0, "angle_from_the_leaving_atom": 115}], "highest_filled_eV": -9.897, "lowest_empty_eV": 0.642}, "etchant_with_its_waters": {"molecules": "HF₂⁻", "highest_filled_eV": -11.583}}, "mechanism": "associative: the centre takes a new group, and the bond breaks afterwards", "lowest_path_found": [{"point": "the reactants' complex", "molecules": "Si₂H₇NO₃ + HF₂⁻", "free_energy_at_25_C_kJ_per_mol": {"ωB97M-V": -5.0, "PBE0-D3(BJ)": -6.2, "r²SCAN-D4": -12.3, "LC-ωPBE-D3(BJ)": 0.6, "CCSD(T)": -4.3, "ωB97M-V in C-PCM": -4.4}, "energy_without_thermal_terms_by_ωB97M-V_kJ_per_mol": -46.8, "centre": "Si2", "centre's_charge": 1.9, "centre's_neighbours": [{"atoms": "Si2–N5", "group": "NH(Si), which leaves", "length_ang": 1.709, "bond_order": 0.76, "charge": -1.22, "hydrogen_bonds_accepted": 0}, {"atoms": "Si2–O1", "group": "OH", "length_ang": 1.64, "bond_order": 0.74, "charge": -0.94, "hydrogen_bonds_accepted": 0, "angle_from_the_leaving_atom": 107}, {"atoms": "Si2–O3", "group": "OH", "length_ang": 1.639, "bond_order": 0.76, "charge": -0.94, "hydrogen_bonds_accepted": 0, "angle_from_the_leaving_atom": 113}, {"atoms": "Si2–O4", "group": "OH", "length_ang": 1.645, "bond_order": 0.74, "charge": -0.92, "hydrogen_bonds_accepted": 0, "angle_from_the_leaving_atom": 109}]}, {"point": "saddle 1", "what": "Between the two ends of its descents, Si2–F7 forms.", "unstable_mode_per_cm": "107i", "that_mode_mostly_changes": ["Si2–F7"], "free_energy_at_25_C_kJ_per_mol": {"ωB97M-V": 23.0, "PBE0-D3(BJ)": 31.9, "r²SCAN-D4": 23.0, "LC-ωPBE-D3(BJ)": 33.8, "CCSD(T)": 23.7, "ωB97M-V in C-PCM": 27.1}, "energy_without_thermal_terms_by_ωB97M-V_kJ_per_mol": -25.0, "centre": "Si2", "centre's_charge": 1.86, "centre's_neighbours": [{"atoms": "Si2–N5", "group": "NH(Si), which leaves", "length_ang": 1.722, "bond_order": 0.75, "charge": -1.2, "hydrogen_bonds_accepted": 0}, {"atoms": "Si2–O1", "group": "OH", "length_ang": 1.671, "bond_order": 0.7, "charge": -0.93, "hydrogen_bonds_accepted": 0, "angle_from_the_leaving_atom": 120}, {"atoms": "Si2–O3", "group": "OH", "length_ang": 1.694, "bond_order": 0.63, "charge": -0.94, "hydrogen_bonds_accepted": 0, "angle_from_the_leaving_atom": 95}, {"atoms": "Si2–O4", "group": "OH", "length_ang": 1.671, "bond_order": 0.71, "charge": -0.93, "hydrogen_bonds_accepted": 0, "angle_from_the_leaving_atom": 121}, {"atoms": "Si2–F7", "group": "F", "length_ang": 2.092, "bond_order": 0.25, "charge": -0.63, "hydrogen_bonds_accepted": 1, "angle_from_the_leaving_atom": 84}]}, {"point": "intermediate 1", "what": "an adduct", "molecules": "Si₂H₇NO₃F⁻ + HF", "free_energy_at_25_C_kJ_per_mol": {"ωB97M-V": 8.6, "PBE0-D3(BJ)": 15.1, "r²SCAN-D4": 6.2, "LC-ωPBE-D3(BJ)": 17.3, "CCSD(T)": 7.3, "ωB97M-V in C-PCM": 9.1}, "energy_without_thermal_terms_by_ωB97M-V_kJ_per_mol": -44.0, "centre": "Si2", "centre's_charge": 1.87, "centre's_neighbours": [{"atoms": "Si2–N5", "group": "NH(Si), which leaves", "length_ang": 1.737, "bond_order": 0.73, "charge": -1.2, "hydrogen_bonds_accepted": 0}, {"atoms": "Si2–O1", "group": "OH", "length_ang": 1.686, "bond_order": 0.68, "charge": -0.93, "hydrogen_bonds_accepted": 0, "angle_from_the_leaving_atom": 120}, {"atoms": "Si2–O3", "group": "OH", "length_ang": 1.8, "bond_order": 0.47, "charge": -0.83, "hydrogen_bonds_accepted": 1, "angle_from_the_leaving_atom": 91}, {"atoms": "Si2–O4", "group": "OH", "length_ang": 1.689, "bond_order": 0.68, "charge": -0.93, "hydrogen_bonds_accepted": 0, "angle_from_the_leaving_atom": 121}, {"atoms": "Si2–F7", "group": "F", "length_ang": 1.75, "bond_order": 0.47, "charge": -0.67, "hydrogen_bonds_accepted": 0, "angle_from_the_leaving_atom": 91}]}, {"point": "saddle 2", "what": "Between the two ends of its descents, H9 moves from F8 to N5.", "unstable_mode_per_cm": "95i", "that_mode_mostly_changes": ["F8–H9", "N5–H9"], "free_energy_at_25_C_kJ_per_mol": {"ωB97M-V": 36.2, "PBE0-D3(BJ)": 41.0, "r²SCAN-D4": 28.9, "LC-ωPBE-D3(BJ)": 42.2, "CCSD(T)": 37.9, "ωB97M-V in C-PCM": 44.2}, "energy_without_thermal_terms_by_ωB97M-V_kJ_per_mol": -19.3, "centre": "Si2", "centre's_charge": 1.89, "centre's_neighbours": [{"atoms": "Si2–N5", "group": "NH₂(Si), which leaves", "length_ang": 1.847, "bond_order": 0.54, "charge": -1.04, "hydrogen_bonds_accepted": 0}, {"atoms": "Si2–O1", "group": "OH", "length_ang": 1.676, "bond_order": 0.71, "charge": -0.92, "hydrogen_bonds_accepted": 0, "angle_from_the_leaving_atom": 120}, {"atoms": "Si2–O3", "group": "OH", "length_ang": 1.679, "bond_order": 0.71, "charge": -0.92, "hydrogen_bonds_accepted": 0, "angle_from_the_leaving_atom": 115}, {"atoms": "Si2–O4", "group": "OH", "length_ang": 1.733, "bond_order": 0.6, "charge": -0.97, "hydrogen_bonds_accepted": 0, "angle_from_the_leaving_atom": 91}, {"atoms": "Si2–F7", "group": "F", "length_ang": 1.746, "bond_order": 0.46, "charge": -0.65, "hydrogen_bonds_accepted": 0, "angle_from_the_leaving_atom": 88}], "other_changing_bonds": [{"atoms": "N5–H9", "length_ang": 1.187, "bond_order": 0.54}, {"atoms": "F8–H9", "length_ang": 1.268, "bond_order": 0.3}]}, {"point": "intermediate 2", "what": "an adduct", "molecules": "Si₂H₈NO₃F + F⁻", "free_energy_at_25_C_kJ_per_mol": {"ωB97M-V": 3.9, "PBE0-D3(BJ)": 10.1, "r²SCAN-D4": 0.0, "LC-ωPBE-D3(BJ)": 10.9, "CCSD(T)": 4.2, "ωB97M-V in C-PCM": 8.5}, "energy_without_thermal_terms_by_ωB97M-V_kJ_per_mol": -59.5, "centre": "Si2", "centre's_charge": 1.9, "centre's_neighbours": [{"atoms": "Si2–N5", "group": "NH₂(Si), which leaves", "length_ang": 2.01, "bond_order": 0.4, "charge": -0.97, "hydrogen_bonds_accepted": 0}, {"atoms": "Si2–O1", "group": "OH", "length_ang": 1.65, "bond_order": 0.76, "charge": -0.97, "hydrogen_bonds_accepted": 0, "angle_from_the_leaving_atom": 91}, {"atoms": "Si2–O3", "group": "OH", "length_ang": 1.678, "bond_order": 0.69, "charge": -0.93, "hydrogen_bonds_accepted": 0, "angle_from_the_leaving_atom": 85}, {"atoms": "Si2–O4", "group": "OH", "length_ang": 1.675, "bond_order": 0.68, "charge": -0.91, "hydrogen_bonds_accepted": 0, "angle_from_the_leaving_atom": 86}, {"atoms": "Si2–F8", "group": "F", "length_ang": 1.712, "bond_order": 0.5, "charge": -0.65, "hydrogen_bonds_accepted": 0, "angle_from_the_leaving_atom": 176}]}, {"point": "saddle 3", "what": "Between the two ends of its descents, Si2–N5 breaks.", "unstable_mode_per_cm": "84i", "that_mode_mostly_changes": ["Si2–N5"], "free_energy_at_25_C_kJ_per_mol": {"ωB97M-V": 6.4, "PBE0-D3(BJ)": 13.9, "r²SCAN-D4": 1.2, "LC-ωPBE-D3(BJ)": 18.8, "CCSD(T)": 8.1, "ωB97M-V in C-PCM": 8.9}, "energy_without_thermal_terms_by_ωB97M-V_kJ_per_mol": -39.5, "centre": "Si2", "centre's_charge": 1.96, "centre's_neighbours": [{"atoms": "Si2–N5", "group": "NH₂(Si), which leaves", "length_ang": 2.745, "bond_order": 0.1, "charge": -1.02, "hydrogen_bonds_accepted": 0}, {"atoms": "Si2–O1", "group": "OH", "length_ang": 1.602, "bond_order": 0.85, "charge": -0.98, "hydrogen_bonds_accepted": 0, "angle_from_the_leaving_atom": 81}, {"atoms": "Si2–O3", "group": "OH", "length_ang": 1.648, "bond_order": 0.72, "charge": -0.92, "hydrogen_bonds_accepted": 0, "angle_from_the_leaving_atom": 76}, {"atoms": "Si2–O4", "group": "OH", "length_ang": 1.645, "bond_order": 0.72, "charge": -0.91, "hydrogen_bonds_accepted": 0, "angle_from_the_leaving_atom": 78}, {"atoms": "Si2–F8", "group": "F", "length_ang": 1.645, "bond_order": 0.58, "charge": -0.61, "hydrogen_bonds_accepted": 0, "angle_from_the_leaving_atom": 176}]}, {"point": "the products' complex", "molecules": "SiH₃O₃F₂⁻ + SiH₅N", "free_energy_at_25_C_kJ_per_mol": {"ωB97M-V": -48.1, "PBE0-D3(BJ)": -35.7, "r²SCAN-D4": -50.9, "LC-ωPBE-D3(BJ)": -33.7, "CCSD(T)": -52.3, "ωB97M-V in C-PCM": -39.1}, "energy_without_thermal_terms_by_ωB97M-V_kJ_per_mol": -106.5, "centre": "Si2", "centre's_charge": 1.94, "centre's_neighbours": [{"atoms": "Si2–N5", "group": "NH₂(Si), which leaves", "length_ang": 3.953, "bond_order": 0, "charge": -1.01, "hydrogen_bonds_accepted": 1}, {"atoms": "Si2–O1", "group": "OH", "length_ang": 1.686, "bond_order": 0.68, "charge": -0.94, "hydrogen_bonds_accepted": 0}, {"atoms": "Si2–O3", "group": "OH", "length_ang": 1.667, "bond_order": 0.72, "charge": -0.95, "hydrogen_bonds_accepted": 0}, {"atoms": "Si2–O4", "group": "OH", "length_ang": 1.686, "bond_order": 0.68, "charge": -0.94, "hydrogen_bonds_accepted": 0}, {"atoms": "Si2–F7", "group": "F", "length_ang": 1.707, "bond_order": 0.48, "charge": -0.67, "hydrogen_bonds_accepted": 0}, {"atoms": "Si2–F8", "group": "F", "length_ang": 1.755, "bond_order": 0.46, "charge": -0.67, "hydrogen_bonds_accepted": 0}]}], "barrier": {"at_25_C_kJ_per_mol": {"ωB97M-V": 41.3, "PBE0-D3(BJ)": 47.2, "r²SCAN-D4": 41.3, "LC-ωPBE-D3(BJ)": 42.2, "CCSD(T)": 42.2, "ωB97M-V in C-PCM": 48.6}, "range_over_the_methods_kJ_per_mol": 7.3, "that_range_as_percent_of_ωB97M-V's_barrier": 18, "by_ωB97M-V_it_runs": "from the reactants' complex to saddle 2", "its_parts_by_ωB97M-V_kJ_per_mol": {"energy_in_a_vacuum": 57.4, "the_continuum": -29.9, "zero_point_energy": 6.4, "thermal_enthalpy": -4.4, "minus_T_times_entropy": 11.8}, "the_same_rise_by_the_structures'_B3LYP-D4_kJ_per_mol": 57.9}, "rates": [{"celsius": 25, "barrier_by_ωB97M-V_kJ_per_mol": 41.3, "log10_of_the_rate_per_second_with_1_mol_per_L_of_etchant": {"ωB97M-V": 5.6, "PBE0-D3(BJ)": 4.5, "r²SCAN-D4": 5.6, "LC-ωPBE-D3(BJ)": 5.4, "CCSD(T)": 5.4, "ωB97M-V in C-PCM": 4.3}, "log10_of_the_dilute_rate_constant_from_the_separate_reactants_by_ωB97M-V_L_per_mol_s": 6.4}, {"celsius": 80, "barrier_by_ωB97M-V_kJ_per_mol": 44.7, "log10_of_the_rate_per_second_with_1_mol_per_L_of_etchant": {"ωB97M-V": 6.2, "PBE0-D3(BJ)": 5.5, "r²SCAN-D4": 6.5, "LC-ωPBE-D3(BJ)": 5.4, "CCSD(T)": 6.0, "ωB97M-V in C-PCM": 5.1}}], "net_reaction": {"about": "That bond's reaction with the neutral reagent, between separate molecules in the continuum with no explicit water, each at 1 mol/L but for water, which is pure. Against eight measured equilibria, ωB97M-V's net reactions are 28 kJ/mol (109%) too favourable for the four in which HF replaces a borate's OH, and 6 (47%) off on average for the rest. Against the NBS tables (Wagman et al., J. Phys. Chem. Ref. Data 11, Suppl. 2, 1982), ωB97M-V in SMD hydrates a lone HF 14 kJ/mol (43%) too weakly, and a water 4 kJ/mol (16%) too strongly, which by itself makes the side with HF too high.", "smiles": "F + O[Si](O)(O)N[SiH3] >> N[SiH3] + O[Si](O)(O)F", "free_energy_at_25_C_kJ_per_mol": {"ωB97M-V": -71.6, "PBE0-D3(BJ)": -68.0, "r²SCAN-D4": -76.7, "LC-ωPBE-D3(BJ)": -66.6, "CCSD(T)": -71.5, "ωB97M-V in C-PCM": -73.3}, "energy_without_thermal_terms_by_ωB97M-V_kJ_per_mol": -62.4}, "other_saddles_or_held_points": {"about": "These are the structures' own B3LYP-D4 energies, with no thermal terms, above the reactants' complex. None is on the paths above.", "list": [{"between": ["the reactants' complex", "intermediate 2"], "is_a_saddle": true, "energy_kJ_per_mol": 75.7, "changing_bonds_ang": ["Si–F 2.38", "N–H 1.52", "F–H 1.01"]}]}, "starts_in_the_search": 11797, "series": ["Si–NHSiH₃, with NH₂ or OH on the centre, in which what changes is the number of OH groups on the centre", "Si–NHSiH₃, with OH or F on the centre, in which what changes is the number of F groups on the centre", "Si(OH)–NHSiH₃, with OH or NHSiH₃ on the centre, in which what changes is the number of NHSiH₃ groups on the centre", "Si(OH)₃ bound to N, in which what changes is the group that leaves", "Si(OH)₃ bound to SiH₃ through a bridge, in which what changes is the bridge", "Si(OH)₃–NHSiH₃ with each etchant"], "structures_ang": {"the separate cluster": ["O 0.000 -0.064 -2.437", "Si -0.489 0.270 -0.905", "O 0.130 1.678 -0.326", "O -2.114 0.338 -1.137", "N 0.019 -0.865 0.258", "Si 0.918 -0.615 1.723", "H 0.947 -0.204 -2.588", "H -0.049 2.507 -0.793", "H -2.675 0.465 -0.358", "H -0.240 -1.836 0.075", "H 2.266 -0.049 1.460", "H 1.068 -1.937 2.377", "H 0.219 0.311 2.650"], "the reactants' complex": ["O 1.016 0.519 -1.054", "Si 1.013 -0.178 0.431", "O 1.015 -1.815 0.351", "O 2.387 0.253 1.227", "N -0.327 0.451 1.284", "Si -1.382 1.741 0.811", "F -0.767 -2.646 -1.428", "F -0.591 -0.768 -2.716", "H 0.427 0.117 -1.742", "H 0.343 -2.228 -0.248", "H 3.222 -0.147 0.939", "H -0.526 0.037 2.196", "H -2.349 1.959 1.915", "H -2.135 1.424 -0.431", "H -0.642 3.006 0.562", "H -0.703 -1.724 -2.099"], "saddle 1": ["O -1.764 0.669 -1.384", "Si -0.456 -0.159 -0.756", "O -1.246 -1.615 -0.405", "O 0.605 -0.759 -1.900", "N 0.060 0.127 0.862", "Si -0.177 -0.884 2.239", "F 0.520 1.646 -1.159", "F 2.757 2.179 -0.619", "H -1.536 1.563 -1.676", "H -1.593 -2.104 -1.163", "H 1.158 -0.077 -2.307", "H 0.560 0.996 1.036", "H 0.476 -0.207 3.391", "H -1.607 -1.092 2.589", "H 0.438 -2.230 2.095", "H 1.806 1.947 -0.843"], "intermediate 1": ["O -1.348 0.287 1.675", "Si 0.025 -0.396 0.973", "O -0.936 -0.666 -0.525", "O 0.250 -2.066 1.090", "N 1.143 0.604 0.098", "Si 1.086 1.010 -1.573", "F 0.927 -0.159 2.454", "F -3.067 0.239 -1.128", "H -1.178 0.625 2.565", "H -0.798 -1.527 -0.943", "H 0.805 -2.317 1.841", "H 1.908 1.009 0.634", "H 2.263 1.883 -1.844", "H 1.191 -0.158 -2.488", "H -0.123 1.777 -1.977", "H -2.150 -0.147 -0.851"], "saddle 2": ["O 1.499 -0.701 -1.934", "Si 0.626 0.285 -0.897", "O 0.856 1.938 -0.719", "O -0.623 0.498 -2.078", "N -0.572 -0.462 0.294", "Si -0.063 -0.947 1.933", "F 1.873 -0.002 0.292", "F -2.390 1.186 0.346", "H -1.453 0.331 0.365", "H 1.530 2.164 -0.062", "H -1.380 0.998 -1.736", "H 1.067 -0.806 -2.794", "H -1.286 -1.451 2.606", "H 0.426 0.244 2.655", "H 0.938 -2.033 1.905", "H -1.048 -1.241 -0.177"], "intermediate 2": ["O -1.126 -0.678 -1.783", "Si -1.011 0.423 -0.559", "O -1.939 0.249 0.828", "O 0.193 1.586 -0.618", "N 0.339 -0.719 0.398", "Si 1.634 0.084 1.331", "F 0.828 -2.287 -1.723", "F -2.167 1.461 -1.278", "H -0.394 -1.372 -1.828", "H -2.781 0.726 0.785", "H -0.081 2.424 -1.017", "H -0.199 -1.338 1.015", "H 1.063 1.173 2.148", "H 2.670 0.566 0.399", "H 2.228 -0.933 2.233", "H 0.741 -1.365 -0.331"], "saddle 3": ["O -1.161 -0.655 -1.774", "Si -1.273 0.595 -0.778", "O -2.017 0.322 0.667", "O 0.026 1.601 -0.694", "N 0.533 -0.930 0.617", "Si 1.762 -0.038 1.442", "F 0.701 -2.180 -1.924", "F -2.385 1.551 -1.524", "H -0.337 -1.316 -1.833", "H -2.845 0.807 0.805", "H -0.104 2.482 -1.078", "H -0.123 -1.455 1.195", "H 1.143 1.046 2.246", "H 2.684 0.534 0.433", "H 2.582 -0.855 2.386", "H 0.816 -1.510 -0.185"], "the products' complex": ["O 0.954 -2.435 1.888", "Si 0.623 -1.830 0.350", "O 1.532 -0.576 -0.267", "O -0.601 -2.521 -0.580", "N 0.504 2.070 -0.285", "Si -1.169 1.956 -0.759", "F 1.723 -2.963 -0.298", "F -0.538 -0.712 1.043", "H 0.449 -1.979 2.577", "H 1.139 0.326 -0.170", "H -1.453 -2.083 -0.445", "H 1.146 2.467 -0.974", "H -1.990 1.821 0.465", "H -1.641 3.151 -1.514", "H -1.356 0.779 -1.642", "H 0.678 2.527 0.612"]}, "run_times": ["search by a learned potential (OrbMol-v2) plus a model of solvation, 2 runs (13 to 16 atoms): 157 to 739 s each on 16 vCPUs (AMD EPYC, Intel Xeon).", "convergence of saddles, with the descents to their ends, by B3LYP-D4 in C-PCM water, in PySCF, 4 runs (16 atoms): 326 to 584 s each on 4 vCPUs (AMD EPYC, Intel Xeon).", "relaxation of the lowest candidates by B3LYP-D4 in C-PCM water, in PySCF, 10 runs (2 to 16 atoms): 12 to 254 s each on 4 vCPUs (AMD EPYC, Intel Xeon).", "vibrations by B3LYP-D4 in C-PCM water, in PySCF, 7 runs (16 atoms): 137 to 226 s each on 16 vCPUs (AMD EPYC, Intel Xeon).", "def2-TZVPD single points in PySCF, in four functionals in SMD water, and in ωB97M-V also in C-PCM and a vacuum, 13 runs (2 to 16 atoms): 11 to 360 s each on 4 vCPUs (AMD EPYC, Intel Xeon).", "vibrations by B3LYP-D4 in C-PCM water, in PySCF, 5 runs (2 to 13 atoms): 6 to 272 s each on 4 vCPUs (AMD EPYC).", "search by a learned potential (OrbMol-v2) plus a model of solvation, 4 runs (2 to 8 atoms): 11 to 142 s each on 4 vCPUs (AMD EPYC)."]}